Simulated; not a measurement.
{"formula": "HfZrTiNi2Pd2As4", "space_group": "Pm", "property": "Bader charges", "method": {"name": "r²SCAN, with Bader's analysis of the density", "program": "our DFT code", "known_error": "In our tests on over 100 crystals, our DFT code's and VASP's mean charges of an element differed by 0.01 e in the median, and by about 0.3 e at most, in perchlorates, where our DFT code's match a calculation with all the electrons."}, "notes": ["Sites are numbered by element in the order of the structure's list, and are given only where an element's atoms differ by 0.05 e or more.", "A Bader charge is not an oxidation state: in a salt it's usually smaller, and in an alloy it also counts how the atoms share the space.", "Our own script averages the atoms' charges, and gives any maximum of the density on a bond between two like atoms of a non-metal or metalloid to those atoms.", "Electrons between the atoms, as in an electride, count as an atom's unless the density has a maximum there.", "The values leave out spin–orbit coupling."], "values": {"mean_charges_e": {"Hf": 1.78, "Zr": 1.63, "Ti": 1.42, "Ni": -0.15, "Pd": -0.46, "As": -0.91}, "charges_of_unlike_sites_e": {"As1": -1.11, "As2": -0.96, "As3": -0.68, "As4": -0.87}, "mean_basin_volumes_Å3": {"Hf": 13.5, "Zr": 13.8, "Ti": 10.5, "Ni": 13.0, "Pd": 18.7, "As": 20.7}}, "structure": {"cell": {"a": 6.457, "b": 3.811, "c": 7.468, "beta": 90.85}, "sites": [["Hf", "1a", 0, 0, 0], ["Zr", "1b", 0.4419, 0.5, 0.5039], ["Ti", "1b", 0.9338, 0.5, 0.6275], ["Ni", "1a", 0.1014, 0, 0.3718], ["Ni", "1a", 0.6235, 0, 0.7564], ["Pd", "1b", 0.3186, 0.5, 0.8831], ["Pd", "1b", 0.8348, 0.5, 0.2487], ["As", "1a", 0.2135, 0, 0.6768], ["As", "1a", 0.7295, 0, 0.4505], ["As", "1b", 0.2318, 0.5, 0.2041], ["As", "1b", 0.7121, 0.5, 0.922]], "relaxed_in": "r²SCAN", "starting_structure": "a calculated one from the Open Quantum Materials Database"}, "ground_state": {"method": "r²SCAN", "program": "our DFT code", "energy_above_hull_meV_per_atom": 30, "magnetic_order": "none"}, "run_times": {"this_property": ["Our DFT code, r²SCAN single point with Bader charges (11 atoms, 480 k-points): 19 s on 16 vCPUs (AMD EPYC)."]}}